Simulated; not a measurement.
{"title": "Co-reactant's ligand exchange, on α-cristobalite SiO₂(101) with 4.9 single silanols per nm²: first Ni(acac)₂ binds at O–H and loses acac as Hacac; and in this step H₂O replaces the grafted group's acac with OH, releasing Hacac", "sort": "co-reactant's ligand exchange", "process": "Steps of this sort occur in a co-reactant's half-cycle of atomic layer deposition. These molecules and this surface are one of many combinations that were calculated for comparison, and need not be a working process.", "equation": "O–Ni(acac)* + H₂O → O–Ni(OH)* + Hacac", "notation": "A star marks what is bound to the surface. The atoms before a grafted atom count the surface's hydrogens that its ligands have taken, and it may be bonded to more. acac is acetylacetonato.", "surface": "α-cristobalite SiO₂(101) with 4.9 single silanols per nm², carrying the product of O–H* + Ni(acac)₂ → O–Ni(acac)* + Hacac. Its Ni atom is bonded to one O and one OH of the face's own", "molecules": ["Ni(acac)₂, bis(acetylacetonato)nickel", "H₂O, water", "Hacac, acetylacetone (enol)"], "series": [{"series": "on α-cristobalite SiO₂(101) with 4.9 single silanols per nm²: first M(acac)₂ binds at O–H and loses acac as Hacac; and in this step H₂O replaces the grafted group's acac with OH, releasing Hacac", "what_changes": "the central atom M", "here": "Ni"}, {"series": "on α-cristobalite SiO₂(101) with 4.9 single silanols per nm²: first NiL₂ binds at O–H and loses L as HL; and in this step H₂O replaces the grafted group's L with OH, releasing HL", "what_changes": "the ligand L", "here": "acac"}, {"series": "on α-cristobalite SiO₂(101) with 4.9 single silanols per nm²: first Ni(acac)₂ binds at O–H and loses acac as Hacac; and in this step HY replaces the grafted group's acac with Y, releasing Hacac", "what_changes": "the molecule HY", "here": "H₂O"}, {"series": "on α-cristobalite SiO₂(101) with 4.9 single silanols per nm²: first Ni(acac)₂ binds at O–H and loses acac as Hacac; and in this step H₂O replaces the grafted group's acac with OH, releasing Hacac, with or without a helper, whose own adsorption counts in energies from the gas", "what_changes": "the helping molecule", "here": "none"}], "method": {"slab": "The slab was cut from the bulk crystal, with two sheets of tetrahedra. Its lowest layers are held at the bulk's places, and their cut bonds are capped with H. Its top was annealed with the learned potential PET-MAD-S 1.6, and r²SCAN+rVV10 then chose among several forms. The cell has r²SCAN+rVV10's own lattice constants. For this record DFT relaxed all but the 40 held atoms of the slab's 126 (NiSi₃₂C₅H₂₂O₆₆), in a periodic cell of 12.86 by 12.86 Å at 99° (1.63 nm²) that is 27.5 Å high.", "dft": "Plane-wave PAW DFT in our DFT code, with a cutoff of 540 eV (around which the plane waves fade out), the Γ point alone, Gaussian smearing of 0.01 eV and a dipole correction. Each gas is one molecule in a box, at the same cutoff. Structures were converged on r²SCAN+rVV10's own forces, to 0.03 eV/Å unless a doubt says otherwise, by our optimiser, in which a learned potential only chooses the next point. Each energy is then a single point with a search for lower electronic states, magnetic ones included. The values in HSE06-D3(BJ), rev-vdW-DF2, RPBE and ωB97M-V are such single points on r²SCAN+rVV10's structures, and not those methods' own minima or saddles. RPBE has no dispersion term, so can put a state that dispersion binds, as it does a large adsorbed molecule, far too high.", "search": "Paths were searched with the potential PET-MAD (PET-MAD-S 1.6, learned from r²SCAN without spin), with D3(BJ) added. From 6 choices of reacting atoms it relaxed 217 poses with the bonds half made, tried to climb from 36 of them to saddles, and drove the bonds from 20 other starts, and found 19 paths, repeats included. The choices were of these sorts: at the grafted Ni, with the molecule's hydrogen going straight to the acac; at the grafted Ni, with the molecule's proton passed on by an OH bonded to one Si; at the grafted Ni, with the molecule's proton passed on by an OH bonded to one Ni and one Si. A second learned potential made 174 further searches for saddles and relaxed 200 poses of the adsorbed gas. The path that is given began as the second potential's proposal. 3 of the lowest paths were then tried in DFT. The record gives one that runs downhill from the gas if there is one, and otherwise the lowest, preferring those without side reactions. Each saddle has a negative curvature in DFT, and was followed down on both sides. A lower path, or another reaction altogether, may exist. Any barrier between the gas and the path's start wasn't searched for in DFT.", "zero_point_terms": "They are harmonic, from the vibrations of 14 atoms at and around the reacting bonds, with all the others held. Each is for r²SCAN+rVV10's own states, and needn't suit a method whose value is between others. None is given for a value whose free molecule isn't wholly among those atoms.", "warnings": "The optimiser's points go through the program's interface for dynamics, which can warn of a trajectory's energy whenever the search jumps to an unrelated structure. A real change of electronic state at a given structure shows against its single point, and is then listed as a doubt."}, "known_errors": ["This sort of step missed our check against measurements. Against 4 measured apparent activation energies, of silanes with silica's OH and of water with Al–CH₃, with zero-point terms added, r²SCAN+rVV10 was off by 0.27 eV on average (31% of their mean size), and too low in 2. On the same structures the error was 0.26 eV (30%) in HSE06-D3(BJ), 0.28 eV (33%) in rev-vdW-DF2, 0.48 eV (56%) in RPBE. Of 5 differences over 0.3 eV between those cases, r²SCAN+rVV10 had the right sign in 3, and was off by 0.45 eV (55%) on average. One reference was measured in supercritical CO₂, and one is our slope through two measured rates. No barrier of a metal precursor, or on a nitride, was checked. As a rough test of energies, one molecule's ligand exchanges in r²SCAN+rVV10 released this share of a whole cycle's measured heat, which includes the film's condensation: 72% for Al₂O₃.", "In 97 random steps of this kind, searched with one potential, a second search with twice the tries found a path more than 0.1 eV lower, or one with no barrier, in 16, where barriers averaged 0.9 eV. Three slower ones hadn't ended, and neither search can find a mechanism that wasn't among its routes.", "On our structures, mostly of non-metals, VASP's single points repeated 133 of r²SCAN+rVV10's barriers to 0.008 eV on average (1% of their mean size), and 159 reaction energies to 0.012 eV (1%). A finer k-mesh moved such values by under 0.01 eV on average (under 1%), and by 0.17 eV at most.", "Energies are electronic ones, extrapolated to no smearing, with no zero-point, thermal or entropy terms and no spin–orbit coupling. They hold for this slab and coverage, and the slab's size wasn't varied for this case."], "doubts": ["Some of these results are doubtful; see the notes after them."], "reacting_bonds": {"site_and_mechanism": "at the grafted Ni, with the molecule's proton passed on by an OH bonded to one Si", "bonds_to_form": ["Ni112–O127", "H128–O105", "H109–O119"], "bonds_to_break": ["O127–H128", "O105–H109"], "bonds_free_to_break_or_stay": ["Ni112–O115", "Ni112–O119"]}, "outcome": "One saddle was found on the path. The path's largest rise is from the adsorbed complex to the products apart.", "values": [{"quantity": "barrier", "definition": "The energy of the saddle less that of the adsorbed complex. The path itself starts 0.18 eV above the latter, and no barrier between those two was calculated.", "eV": {"r²SCAN+rVV10": 1.81, "HSE06-D3(BJ)": 1.84, "rev-vdW-DF2": 1.64, "RPBE": 1.72, "ωB97M-V": 1.79}, "agreement": "The slab's 4 methods with dispersion span 0.20 eV, or 11% of r²SCAN+rVV10's value.", "zero_point_term_to_add_eV": {"r²SCAN+rVV10": -0.09}}, {"quantity": "saddle's energy from the gas", "definition": "The energy of the saddle less that of the reactants apart. It's negative where the saddle lies below the gas's level.", "eV": {"r²SCAN+rVV10": 0.89, "HSE06-D3(BJ)": 1.05, "rev-vdW-DF2": 0.99, "RPBE": 1.49, "ωB97M-V": 0.92}, "agreement": "The slab's 4 methods with dispersion agree on the sign, and span 0.16 eV, or 18% of r²SCAN+rVV10's value. RPBE, without dispersion, has the same sign as r²SCAN+rVV10.", "zero_point_term_to_add_eV": {"r²SCAN+rVV10": 0.03}}, {"quantity": "reverse barrier", "definition": "The energy of the saddle less that of the path's end.", "eV": {"r²SCAN+rVV10": 0.37, "HSE06-D3(BJ)": 0.38, "rev-vdW-DF2": 0.72, "RPBE": 0.55, "ωB97M-V": 0.25}, "agreement": "The slab's 4 methods with dispersion span 0.47 eV, or 127% of r²SCAN+rVV10's value.", "zero_point_term_to_add_eV": {"r²SCAN+rVV10": -0.03}}, {"quantity": "largest rise", "definition": "Each method's own largest rise from one state to a later one, between the reactants and the products, among the states that it calculated. In r²SCAN+rVV10 it's from the adsorbed complex to the products apart.", "eV": {"r²SCAN+rVV10": 2.48, "HSE06-D3(BJ)": 2.39, "rev-vdW-DF2": 2.05, "RPBE": 1.72, "ωB97M-V": 2.53}, "agreement": "The slab's 4 methods with dispersion span 0.48 eV, or 19% of r²SCAN+rVV10's value."}, {"quantity": "adsorption energy", "definition": "The energy of the adsorbed complex less that of the reactants apart. It's negative where the gas binds, before it reacts. Only places near the reacting sites were searched.", "eV": {"r²SCAN+rVV10": -0.91, "HSE06-D3(BJ)": -0.79, "rev-vdW-DF2": -0.65, "RPBE": -0.23, "ωB97M-V": -0.87}, "agreement": "The slab's 4 methods with dispersion agree on the sign, and span 0.26 eV, or 29% of r²SCAN+rVV10's value. RPBE, without dispersion, has the same sign as r²SCAN+rVV10.", "zero_point_term_to_add_eV": {"r²SCAN+rVV10": 0.11}}, {"quantity": "reaction energy", "definition": "The energy of the products apart less that of the reactants apart. It's negative where the step releases energy. The surface after was relaxed from this path's end, and may not be in its lowest form.", "eV": {"r²SCAN+rVV10": 1.57, "HSE06-D3(BJ)": 1.6, "rev-vdW-DF2": 1.4, "RPBE": 1.13, "ωB97M-V": 1.66}, "agreement": "The slab's 4 methods with dispersion agree on the sign, and span 0.26 eV, or 17% of r²SCAN+rVV10's value. RPBE, without dispersion, has the same sign as r²SCAN+rVV10."}, {"quantity": "reaction energy to the lowest product found", "definition": "The same equation's energy, to the lowest product of a separate search over sites and conformers, which a learned potential proposed and DFT relaxed. No path to that product was calculated. This case's series take this value. Its route or site, before it relaxed: at the grafted Ni, with the molecule's proton passed on by an OH bonded to one Si. In it O105 is bonded to H128, Si82 and Ni112; Ni112 is bonded to O98, O127 and O105; O127 is bonded to H129 and Ni112; H128 is bonded to O105.", "eV": {"r²SCAN+rVV10": 1.09, "HSE06-D3(BJ)": 1.09, "rev-vdW-DF2": 0.81, "RPBE": 0.48, "ωB97M-V": 1.17}, "agreement": "The slab's 4 methods with dispersion agree on the sign, and span 0.36 eV, or 33% of r²SCAN+rVV10's value. RPBE, without dispersion, has the same sign as r²SCAN+rVV10."}, {"quantity": "reaction energy before anything leaves", "definition": "The energy of the path's end less that of the reactants apart.", "eV": {"r²SCAN+rVV10": 0.52, "HSE06-D3(BJ)": 0.67, "rev-vdW-DF2": 0.27, "RPBE": 0.94, "ωB97M-V": 0.67}, "agreement": "The slab's 4 methods with dispersion agree on the sign, and span 0.40 eV, or 77% of r²SCAN+rVV10's value. RPBE, without dispersion, has the same sign as r²SCAN+rVV10.", "zero_point_term_to_add_eV": {"r²SCAN+rVV10": 0.06}}, {"quantity": "desorption energy of what leaves", "definition": "The energy of the products apart less that of the path's end. It includes the surface's relaxation afterwards, and no barrier to it was searched for.", "eV": {"r²SCAN+rVV10": 1.05, "HSE06-D3(BJ)": 0.93, "rev-vdW-DF2": 1.13, "RPBE": 0.19, "ωB97M-V": 0.99}, "agreement": "The slab's 4 methods with dispersion agree on the sign, and span 0.20 eV, or 19% of r²SCAN+rVV10's value. RPBE, without dispersion, has the same sign as r²SCAN+rVV10."}], "rate_constants": {"about": "log₁₀ of rates in s⁻¹ over one saddle at one site, by harmonic transition-state theory. Each takes its method's energies, and r²SCAN+rVV10's quantum vibrations of the atoms that the zero-point terms cover, with those under 50 cm⁻¹ raised to that. The spread is that of the methods with dispersion. It isn't the whole error, since tunnelling, other paths, anharmonic motion and the other atoms' entropy are left out. None is given where a barrier is too low for the theory, or from a molecule that the method binds by under 3kT. They haven't been checked against measurements, and aren't rates of growth or etching.", "tables": [{"of": "From the gas over the saddle. It's for a free site and an ideal gas at 1 Torr, and holds while adsorbed molecules mostly desorb again. None is given where they would mostly fill the site. The products lie above this saddle, so the whole step can be far slower.", "rates": [{"celsius": 100, "log10_per_second": {"r²SCAN+rVV10": null, "HSE06-D3(BJ)": -12.3, "rev-vdW-DF2": -11.4, "RPBE": -18.2, "ωB97M-V": -10.4}}, {"celsius": 200, "log10_per_second": {"r²SCAN+rVV10": -7.5, "HSE06-D3(BJ)": -9.2, "rev-vdW-DF2": -8.5, "RPBE": -13.9, "ωB97M-V": -7.8}, "spread_in_decades": 1.7}, {"celsius": 300, "log10_per_second": {"r²SCAN+rVV10": -5.9, "HSE06-D3(BJ)": -7.2, "rev-vdW-DF2": -6.7, "RPBE": -11.1, "ωB97M-V": -6.1}, "spread_in_decades": 1.3}, {"celsius": 400, "log10_per_second": {"r²SCAN+rVV10": -4.6, "HSE06-D3(BJ)": -5.8, "rev-vdW-DF2": -5.3, "RPBE": -9.1, "ωB97M-V": -4.8}, "spread_in_decades": 1.2}]}, {"of": "From the adsorbed complex over the saddle. The molecule can desorb instead, so this doesn't rank gases by how readily they react. The products lie above this saddle, so the whole step can be far slower.", "rates": [{"celsius": 100, "log10_per_second": {"r²SCAN+rVV10": -10.6, "HSE06-D3(BJ)": -11.1, "rev-vdW-DF2": -8.3, "RPBE": -9.4, "ωB97M-V": -10.3}, "spread_in_decades": 2.8}, {"celsius": 200, "log10_per_second": {"r²SCAN+rVV10": -5.7, "HSE06-D3(BJ)": -6.0, "rev-vdW-DF2": -3.9, "RPBE": null, "ωB97M-V": -5.4}, "spread_in_decades": 2.1}, {"celsius": 300, "log10_per_second": {"r²SCAN+rVV10": -2.4, "HSE06-D3(BJ)": -2.7, "rev-vdW-DF2": -1.0, "RPBE": null, "ωB97M-V": -2.2}, "spread_in_decades": 1.7}, {"celsius": 400, "log10_per_second": {"r²SCAN+rVV10": -0.2, "HSE06-D3(BJ)": -0.4, "rev-vdW-DF2": 1.1, "RPBE": null, "ωB97M-V": 0.0}, "spread_in_decades": 1.5}]}, {"of": "Backwards from the path's end over the saddle. The molecule can desorb instead, so this doesn't rank gases by how readily they react.", "rates": [{"celsius": 100, "log10_per_second": {"r²SCAN+rVV10": 8.2, "HSE06-D3(BJ)": 8.0, "rev-vdW-DF2": 3.5, "RPBE": 5.8, "ωB97M-V": 9.8}, "spread_in_decades": 6.3}, {"celsius": 200, "log10_per_second": {"r²SCAN+rVV10": 9.2, "HSE06-D3(BJ)": 9.1, "rev-vdW-DF2": 5.6, "RPBE": 7.3, "ωB97M-V": 10.5}, "spread_in_decades": 4.9}, {"celsius": 300, "log10_per_second": {"r²SCAN+rVV10": 9.9, "HSE06-D3(BJ)": 9.8, "rev-vdW-DF2": 6.9, "RPBE": 8.4, "ωB97M-V": 11.0}, "spread_in_decades": 4.1}, {"celsius": 400, "log10_per_second": {"r²SCAN+rVV10": 10.4, "HSE06-D3(BJ)": 10.3, "rev-vdW-DF2": 7.8, "RPBE": 9.1, "ωB97M-V": 11.3}, "spread_in_decades": 3.5}]}]}, "notes": ["Where two minima follow each other on the path, the saddle between them wasn't located. They can differ in conformation or in bonding.", "The first search's path had its top at +0.89 eV from the reactants apart in r²SCAN+rVV10, and a saddle at which none of the step's bonds was clearly changing. So the search was repeated from another seed. That gave a path whose saddles and end reach +0.90 eV, and whose last energy, with any further reactions, is +1.19 eV. It was less sound or not clearly better, so this record gives the first. The first's last energy is +1.57 eV.", "HSE06-D3(BJ)'s values are less sure, since the program warned of the saddle and the adsorbed complex (dispersion reference change).", "rev-vdW-DF2's values are less sure, since the program warned of the path's end (changed spin).", "In rev-vdW-DF2 the atoms' moments differ much from r²SCAN+rVV10's in the path's end.", "RPBE's values are less sure, since the program warned of the path's end (changed spin).", "In RPBE the atoms' moments differ much from r²SCAN+rVV10's in the path's end."], "states": {"about": "All of these are r²SCAN+rVV10's, unless a key names another method. An atom's number is its place in the cell, and a bonded neighbour is any atom within about 1.3 times the sum of the covalent radii, which at a saddle can be a mere contact. Energies count from the surface before the step, with any arriving gas far away. An imaginary wavenumber is from DFT's curvature along a direction that the optimiser's model gave, so its size is a lower limit. Stiff vibrations are the harmonic ones above 1300 cm⁻¹, of the atoms around the reacting bonds alone. Atoms' moments are Hirshfeld's. A slab's gap and edges are those of the whole thin slab at its k-points, surface states and underside included, so they aren't the material's own. Where a molecule has no bound empty level, its LUMO is a state of its box. The dipole is the whole cell's, and is positive where its positive end is on top.", "in_order": [{"state": "the surface before the step", "is": "a minimum", "lengths_Å": {"H109–O119": 1.7, "O105–H109": 0.98, "Ni112–O115": 1.91, "Ni112–O119": 1.93}, "stiff_vibrations_per_cm": [1403, 1544, 3336, 3692], "bonded_neighbours_Å": {"O105": "H109 0.98, Si82 1.61", "H109": "O105 0.98", "Ni112": "O98 1.83, O115 1.91, O119 1.93, O104 2.09", "O115": "C114 1.27, Ni112 1.91", "O119": "C117 1.29, Ni112 1.93"}, "bader_charges_e": {"O105": -1.5, "H109": 0.65, "Ni112": 1.33, "O115": -1.21, "O119": -1.22}, "moments_muB": {"cell": 2.0, "Ni112": 1.7}, "gap_eV": {"r²SCAN+rVV10": 2.45, "HSE06-D3(BJ)": 4.42}, "band_edges_from_the_vacuum_eV": {"r²SCAN+rVV10": {"highest_filled": -5.74, "lowest_empty": -3.29}, "HSE06-D3(BJ)": {"highest_filled": -6.51, "lowest_empty": -2.09}}, "dipole_e_Å": 0.48}, {"state": "the arriving gas", "is": "a molecule of H₂O", "lengths_Å": {"O127–H128": 0.96}, "stiff_vibrations_per_cm": [1642, 3811, 3913], "bonded_neighbours_Å": {"O127": "H128 0.96, H129 0.96", "H128": "O127 0.96"}, "bader_charges_e": {"O127": -1.13, "H128": 0.57}, "homo_lumo_gap_eV": {"r²SCAN+rVV10": 7.22, "HSE06-D3(BJ)": 7.97}}, {"state": "the adsorbed complex", "is": "a minimum off the path, the lowest that was found with the gas whole, which may lie at another site", "energy_eV": -0.91, "lengths_Å": {"O127–H128": 0.97, "O127–Ni112": 2.06, "H128–O97": 1.89}, "stiff_vibrations_per_cm": [1416, 1551, 1665, 3178, 3595, 3680, 3831], "bonded_neighbours_Å": {"O97": "H101 0.97, Si73 1.64", "Ni112": "O98 1.93, O115 1.95, O119 1.98, O127 2.06, O104 2.11", "O127": "H129 0.97, H128 0.97, Ni112 2.06", "H128": "O127 0.97"}, "bader_charges_e": {"O97": -1.46, "Ni112": 1.38, "O127": -1.2, "H128": 0.63, "sum over the atoms from the gas": 0.04}, "moments_muB": {"cell": 2.0, "Ni112": 1.71}, "gap_eV": {"r²SCAN+rVV10": 2.29, "HSE06-D3(BJ)": 4.55}, "dipole_e_Å": 0.34}, {"state": "the path's start", "is": "a minimum", "energy_eV": -0.73, "lengths_Å": {"Ni112–O127": 2.13, "H128–O105": 1.9, "H109–O119": 1.66, "O127–H128": 0.98, "O105–H109": 0.99, "Ni112–O115": 1.92, "Ni112–O119": 1.94}}, {"state": "intermediate 1", "is": "a minimum", "energy_eV": -0.74, "lengths_Å": {"Ni112–O127": 2.11, "H128–O105": 3.12, "H109–O119": 1.67, "O127–H128": 0.96, "O105–H109": 0.99, "Ni112–O115": 1.92, "Ni112–O119": 1.94}}, {"state": "the saddle", "is": "a saddle", "energy_eV": 0.89, "lengths_Å": {"Ni112–O127": 1.98, "H128–O105": 1.31, "H109–O119": 0.97, "O127–H128": 1.11, "O105–H109": 4.21, "Ni112–O115": 1.99, "Ni112–O119": 2.12}, "angles_deg": {"H128–O127–Ni112": 102, "O115–Ni112–O127": 92, "O119–Ni112–O127": 89, "O127–H128–O105": 179, "H109–O105–H128": 61, "O105–H109–O119": 17, "Ni112–O119–H109": 105}, "imaginary_wavenumber_per_cm": 311, "stiff_vibrations_per_cm": [1333, 1561, 1621, 1646, 3695, 3712, 3774], "bonded_neighbours_Å": {"O105": "Si82 1.57", "H109": "O119 0.97", "Ni112": "O98 1.86, O127 1.98, O115 1.99, O119 2.12, O104 2.18", "O115": "C114 1.24, Ni112 1.99", "O119": "H109 0.97, C117 1.39, Ni112 2.12", "O127": "H129 0.97, H128 1.11, Ni112 1.98", "H128": "O127 1.11"}, "bader_charges_e": {"O105": -1.57, "H109": 0.62, "Ni112": 1.34, "O115": -1.18, "O119": -1.16, "O127": -1.21, "H128": 0.66}, "moments_muB": {"cell": 2.0, "Ni112": 1.68}, "gap_eV": {"r²SCAN+rVV10": 2.31, "HSE06-D3(BJ)": 3.96}, "dipole_e_Å": 1.16}, {"state": "the path's end", "is": "a minimum", "energy_eV": 0.52, "lengths_Å": {"Ni112–O127": 1.92, "H128–O105": 1.08, "H109–O119": 1.0, "O127–H128": 1.36, "O105–H109": 3.82, "Ni112–O115": 1.94, "Ni112–O119": 3.8}, "stiff_vibrations_per_cm": [1335, 1346, 1483, 1533, 1779, 3149, 3691, 3787], "bonded_neighbours_Å": {"O105": "H128 1.08, Si82 1.59", "H109": "O119 1.00", "Ni112": "O98 1.83, O127 1.92, O115 1.94, O104 2.20", "O115": "C114 1.29, Ni112 1.94", "O119": "H109 1.00, C117 1.31", "O127": "H129 0.96, Ni112 1.92", "H128": "O105 1.08"}, "bader_charges_e": {"O105": -1.55, "H109": 0.64, "Ni112": 1.29, "O115": -1.22, "O119": -1.17, "O127": -1.19, "H128": 0.66}, "moments_muB": {"cell": 2.0, "Ni112": 1.64, "O98": 0.11}, "gap_eV": {"r²SCAN+rVV10": 1.64, "HSE06-D3(BJ)": 3.87}, "dipole_e_Å": 0.68}, {"state": "the surface after the step", "is": "a minimum", "lengths_Å": {"Ni112–O127": 1.82, "H128–O105": 1.01, "O127–H128": 1.56}, "stiff_vibrations_per_cm": [2822, 3656, 3797], "bonded_neighbours_Å": {"O105": "H128 1.01, Si82 1.60", "Ni112": "O127 1.82, O98 1.88, O104 2.07, O78 2.21", "O127": "H129 0.96, Ni112 1.82", "H128": "O105 1.01"}, "bader_charges_e": {"O105": -1.53, "Ni112": 1.27, "O127": -1.16, "H128": 0.66}, "moments_muB": {"cell": 2.0, "Ni112": 1.68, "O127": 0.15}, "gap_eV": {"r²SCAN+rVV10": 2.14, "HSE06-D3(BJ)": 4.63}, "band_edges_from_the_vacuum_eV": {"r²SCAN+rVV10": {"highest_filled": -6.4, "lowest_empty": -4.26}, "HSE06-D3(BJ)": {"highest_filled": -7.7, "lowest_empty": -3.07}}, "dipole_e_Å": -0.17, "other_bonds_since_the_reactants": "O78–Ni112 formed"}, {"state": "the leaving gas", "is": "a molecule of C₅H₈O₂", "lengths_Å": {"H109–O119": 1.04}, "stiff_vibrations_per_cm": [1330, 1547, 1637, 2495], "bonded_neighbours_Å": {"H109": "O119 1.04", "O115": "C114 1.25", "O119": "H109 1.04, C117 1.31"}, "bader_charges_e": {"H109": 0.64, "O115": -1.2, "O119": -1.2}, "homo_lumo_gap_eV": {"r²SCAN+rVV10": 4.02, "HSE06-D3(BJ)": 4.89}}]}, "structures": {"about": "Positions in Å of the reacting groups and the atoms that hold them, with the vacuum along +z. The slab is periodic in its plane, so two bonded atoms may be printed a cell apart. The minima and saddles are r²SCAN+rVV10's.", "the path's start": "Si82 3.40 2.82 12.80; O98 3.54 -1.48 13.88; O104 6.67 -1.18 14.14; O105 3.29 2.21 14.30; H109 4.18 1.99 14.68; Ni112 4.72 -0.67 15.12; C113 6.97 -1.38 18.60; C114 6.39 -0.65 17.42; O115 5.53 -1.29 16.75; C116 6.83 0.66 17.15; C117 6.34 1.48 16.14; C118 6.84 2.88 15.98; O119 5.45 1.12 15.29; H120 7.79 -0.85 19.06; H121 6.17 -1.52 19.34; H122 7.29 -2.37 18.29; H123 7.58 1.08 17.80; H124 6.00 3.58 15.96; H125 7.54 3.17 16.76; H126 7.34 2.97 15.01; O127 2.83 -0.05 15.89; H128 2.72 0.81 15.45; H129 2.44 -0.67 15.25", "the saddle": "Si82 3.25 2.83 12.85; O98 3.62 -1.44 13.89; O104 6.70 -1.07 14.10; O105 2.83 2.23 14.24; H109 6.80 1.11 15.03; Ni112 4.80 -0.46 14.96; C113 5.98 -0.58 19.04; C114 5.75 -0.06 17.66; O115 5.60 -0.87 16.73; C116 5.69 1.38 17.50; C117 5.70 2.05 16.33; C118 5.48 3.49 16.13; O119 5.87 1.35 15.14; H120 6.85 -0.10 19.50; H121 5.12 -0.33 19.66; H122 6.11 -1.66 19.02; H123 5.59 1.97 18.41; H124 4.57 3.60 15.53; H125 5.38 4.02 17.07; H126 6.30 3.92 15.54; O127 3.23 0.42 15.78; H128 3.05 1.26 15.08; H129 2.54 -0.21 15.54", "the path's end": "Si82 3.29 2.83 12.83; O98 3.65 -1.53 13.89; O104 6.68 -1.18 14.10; O105 2.86 2.28 14.26; H109 6.56 1.81 15.05; Ni112 4.76 -0.50 14.93; C113 5.05 0.61 18.21; C114 5.57 1.33 17.02; O115 5.93 0.62 16.00; C116 5.67 2.72 17.00; C117 6.16 3.41 15.90; C118 6.16 4.88 15.78; O119 6.67 2.78 14.87; H120 4.91 1.27 19.07; H121 4.09 0.17 17.93; H122 5.73 -0.20 18.47; H123 5.32 3.29 17.85; H124 5.36 5.16 15.08; H125 5.97 5.36 16.73; H126 7.10 5.22 15.35; O127 3.25 0.38 15.73; H128 3.09 1.44 14.90; H129 2.51 -0.19 15.48"}, "notes_on_the_results": {"doubts": ["At the saddle none of the step's own bonds is clearly forming or breaking: each is either well beyond a bond's length or little changed by the unstable mode, in which H109 moves most. So it's either a very loose saddle or that of another motion on the way, such as a group's turning. Values that rest on it are this path's, and a better path may lie lower."]}, "run_times": ["search for the lowest product with the learned potential PET-MAD and D3(BJ), 2 runs (129 to 141 atoms): 497 to 1,050 s each on 16 vCPUs (AMD EPYC).", "first guesses at the step's saddles with the learned potential PET-MAD and D3(BJ), 3 runs (129 to 141 atoms): 574 to 883 s each on 16 vCPUs (AMD EPYC, Intel Xeon).", "relaxations with a learned potential, and not DFT, 4 runs (114 to 129 atoms): 17 to 54 s each on one shared H100.", "checks of the proposed structures with the learned potential PET-MAD and D3(BJ), 4 runs (129 to 141 atoms): 124 to 486 s each on 8 vCPUs (AMD EPYC, Intel Xeon).", "r²SCAN+rVV10 relaxation in our DFT code, with the learned potential PET-MAD choosing the steps, 32 runs (112 to 129 atoms): 32 to 1,759 s each on 16 vCPUs (AMD EPYC, Intel Xeon).", "r²SCAN+rVV10 single point in our DFT code, with a search for lower electronic states, 36 runs (112 to 129 atoms): 43 to 1,062 s each on 16 vCPUs (AMD EPYC, AMD EPYC 9755, Intel Xeon, Intel Xeon 6975P-C).", "r²SCAN+rVV10 relaxation of a molecule in our DFT code, with the learned potential PET-MAD choosing the steps (29 atoms): 91 s on 16 vCPUs (Intel Xeon).", "r²SCAN+rVV10 single point of a molecule in our DFT code, with a search for lower electronic states (29 atoms): 116 s on 16 vCPUs (AMD EPYC).", "search for the step's paths with the learned potential PET-MAD and D3(BJ), 2 runs (129 atoms): 7,577 to 10,015 s each on 16 vCPUs (AMD EPYC).", "searches for saddles and their ends with a learned potential, and not DFT, 6 runs (129 atoms): 18 to 345 s each on one shared H100.", "turning groups about their bonds, with no energies, 2 runs: 2 to 3 s each on 4 vCPUs (Intel Xeon).", "r²SCAN+rVV10 relaxation of a molecule in our DFT code, with the learned potential PET-MAD choosing the steps, 5 runs (3 to 15 atoms): 12 to 123 s each on 8 vCPUs (AMD EPYC, Intel Xeon).", "r²SCAN+rVV10 single point of a molecule in our DFT code, with a search for lower electronic states, 5 runs (3 to 15 atoms): 15 to 73 s each on 8 vCPUs (AMD EPYC, AMD EPYC 9755, Intel Xeon).", "r²SCAN+rVV10 search for saddles and their ends in our DFT code, with the learned potential PET-MAD choosing the steps, 2 runs (129 atoms): 10,233 to 16,220 s each on 16 vCPUs (AMD EPYC, Intel Xeon).", "rev-vdW-DF2 single point in our DFT code, with a search for lower electronic states, 2 runs (114 to 126 atoms): 56 to 210 s each on 16 vCPUs (AMD EPYC, Intel Xeon).", "RPBE single point in our DFT code, with a search for lower electronic states, 2 runs (114 to 126 atoms): 40 to 313 s each on 16 vCPUs (AMD EPYC, Intel Xeon).", "HSE06-D3(BJ) single point in our DFT code, with a search for lower electronic states (114 atoms): 845 s on 16 vCPUs (Intel Xeon).", "ωB97M-V single point in our DFT code, with a search for lower electronic states (114 atoms): 2,424 s on 16 vCPUs (Intel Xeon).", "rev-vdW-DF2 single point of a molecule in our DFT code, with a search for lower electronic states, 3 runs (3 to 15 atoms): 11 to 36 s each on 8 vCPUs (AMD EPYC, AMD EPYC 9755).", "RPBE single point of a molecule in our DFT code, with a search for lower electronic states, 3 runs (3 to 15 atoms): 6 to 14 s each on 8 vCPUs (AMD EPYC, AMD EPYC 9755).", "HSE06-D3(BJ) single point of a molecule in our DFT code, with a search for lower electronic states, 3 runs (3 to 15 atoms): 12 to 38 s each on 8 vCPUs (AMD EPYC).", "ωB97M-V single point of a molecule in our DFT code, with a search for lower electronic states, 3 runs (3 to 15 atoms): 34 to 155 s each on 8 vCPUs (AMD EPYC, Intel Xeon).", "HSE06-D3(BJ) single point in our DFT code, with a search for lower electronic states (126 atoms): 28 s on one H100.", "ωB97M-V single point in our DFT code, with a search for lower electronic states (126 atoms): 56 s on one H100.", "rev-vdW-DF2 single points on 4 structures in our DFT code, with a search for lower electronic states, 2 runs (129 atoms): 251 to 528 s each on 16 vCPUs (AMD EPYC, Intel Xeon).", "RPBE single points on 4 structures in our DFT code, with a search for lower electronic states, 2 runs (129 atoms): 645 to 683 s each on 16 vCPUs (Intel Xeon).", "HSE06-D3(BJ) single points on 4 structures in our DFT code, with a search for lower electronic states, 2 runs (129 atoms): 85 to 96 s each on one H100.", "ωB97M-V single points on 4 structures in our DFT code, with a search for lower electronic states, 2 runs (129 atoms): 246 to 270 s each on one H100.", "r²SCAN+rVV10 force constants by finite differences in our DFT code, 10 runs (114 to 129 atoms): 1,274 to 8,324 s each on 16 vCPUs (AMD EPYC, Intel Xeon, Intel Xeon 6975P-C).", "r²SCAN+rVV10 force constants by finite differences in our DFT code, 3 runs (3 to 15 atoms): 35 to 130 s each on 8 vCPUs (AMD EPYC)."]}